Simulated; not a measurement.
{"formula": "Ba2IrNbO6", "space_group": "Fm-3m", "property": "elastic stiffness", "method": {"name": "r²SCAN, from the stresses under strains of about 1% with the atoms relaxed, at 0 K", "program": "dft", "known_error": "In our tests of r²SCAN on semiconductors and insulators without moments, the bulk modulus was typically 6% from the measured one (167 crystals), and the shear modulus 4%, mostly too high (57)."}, "notes": ["The constants are the independent ones, in Voigt's notation.", "The first three moduli are a polycrystal's, as Hill's means of Reuss's and Voigt's bounds, and they give the sound speeds and the Debye temperature. The hydrostatic bulk modulus is a single crystal's, in the limit of zero pressure. The minimum conductivity is Cahill's estimate of what vibrations alone would carry in the same solid fully disordered, at high temperature, and isn't the crystal's.", "An elastically stable crystal can still have unstable vibrations.", "The values leave out spin–orbit coupling.", "The remaining notes are on the crystal's structure and ground state.", "In our tests on compounds of Rh, Ir, Pd, Pt or Au with oxygen or a halogen, the gap in r²SCAN was typically 30 to 50% narrower than HSE06's, which may itself be too wide.", "With spin–orbit coupling a gap in r²SCAN is usually too narrow, so it needn't be nearer the real one than the gap without."], "structure": {"cell": {"a": 8.113}, "sites": [["Ba", "8c", 0.25, 0.25, 0.25], ["Ir", "4a", 0, 0, 0], ["Nb", "4b", 0.5, 0.5, 0.5], ["O", "24e", 0.2542, 0, 0]], "relaxed_in": "r²SCAN", "starting_structure": "a calculated one from the Alexandria database"}, "values": {"bulk_modulus_GPa": 186, "shear_modulus_GPa": 92.8, "young_modulus_GPa": 239, "poisson_ratio": 0.29, "elastically_stable": true, "elastic_constants_GPa": {"C11": 347, "C12": 105, "C44": 77.6}, "density_g_per_cm3": 8.16, "hydrostatic_bulk_modulus_GPa": 186, "bulk_modulus_bounds_GPa": [186, 186], "shear_modulus_bounds_GPa": [90.7, 95.0], "universal_anisotropy_index": 0.24, "bulk_over_shear_modulus": 2.0, "young_moduli_along_x_y_z_GPa": [298, 298, 298], "linear_compressibilities_along_x_y_z_per_TPa": [1.79, 1.79, 1.79], "longitudinal_sound_speed_km_per_s": 6.16, "transverse_sound_speed_km_per_s": 3.37, "mean_sound_speed_km_per_s": 3.76, "debye_temperature_K": 472, "minimum_lattice_thermal_conductivity_W_per_m_K": 1.3}, "ground_state": {"method": "r²SCAN", "program": "dft", "energy_above_hull_meV_per_atom": 10, "magnetic_order": "none"}, "run_times": {"this_property": ["r²SCAN relaxation in a fixed cell for the elastic constants, 2 runs (10 atoms, 5×5×5 k-mesh, 4 steps): 17 to 19 s each on 4 vCPUs (AMD EPYC)."]}}